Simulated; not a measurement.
{"formula": "AuInGa", "space_group": "F-43m", "property": "optical response and colour of a metal", "method": {"name": "r²SCAN", "program": "dft", "known_error": "In our tests on 21 metals, its reflectance near 633 nm missed the measured one by 4 percentage points in the median, but by 19 to 28 in copper, TiN and AuAl₂, and in an earlier test by 38 in VN."}, "notes": ["The spectrum is that of independent particles, without local fields or spin–orbit coupling. The free electrons' damping isn't calculated, but taken as 0.1 eV. The transitions between bands are smeared by 0.1 eV, and their lifetimes, which would smooth peaks and dips, are left out.", "A reflectance is a flat surface's at normal incidence, and the colour is that of its mirror reflection in daylight. They and ε are means over polarisations. The film is free-standing and has that mean ε, and the sunlight is AM1.5G. The sphere is far smaller than the wavelength, and a value for a range is a mean over photon energy. The dip is the lowest clear local minimum from 390 to 750 nm, and its place is only rough.", "r²SCAN puts the filled d bands of Au too high, so any transitions from them begin too low, in a true metal by some tenths of an eV.", "The lowest plasmon is taken as the first energy at which ε₁ rises through zero with an ε₂ under 2, or under 5 if that zero is sharp. The strongest peak of energy loss can lie far higher. Over 8 eV ε₁ often grazes zero, so the plasmon can be many eV wide, and another zero could have counted. Its energy hasn't been tested against measurement."], "caution": "The crystal's structure or ground state is in some doubt; see the notes after the results.", "values": {"unscreened_plasma_energy_of_free_electrons_eV": 7.48, "lowest_plasmon_eV": 10.96, "interband_onset_eV": null, "reflectance_percent": {"450 nm": 80, "550 nm": 70, "633 nm": 61, "650 nm": 59}, "permittivity_at_633_nm": {"ε1": -0.12, "ε2": 31}, "dip_in_reflectance": {"wavelength_nm": 670, "reflectance_percent": 57}, "interband_ε2": {"0.5 eV": 59, "0.75 eV": 38, "1 eV": 32, "1.25 eV": 24, "1.5 eV": 19, "2 eV": 33, "3 eV": 8.0, "5 eV": 4.1}, "plasmonic_quality_−ε1/ε2_at_633_nm": 0.0, "colour_CIELAB": {"L*": 87, "a*": -3, "b*": -8, "C*": 9}, "sunlight_absorbed_by_an_opaque_piece_percent": 26, "daylight_through_a_10_nm_film_percent": 11, "absorption_of_a_small_sphere_in_water_um2_per_um3": {"400 to 700 nm": 8.1, "700 to 1350 nm": 4.3}, "mean_interband_ε2_from_800_to_2500_nm": 32}, "structure": {"cell": {"a": 6.365}, "sites": [["Au", "4a", 0, 0, 0], ["In", "4c", 0.25, 0.25, 0.25], ["Ga", "4d", 0.75, 0.75, 0.75]], "relaxed_in": "r²SCAN", "starting_structure": "a calculated one from the Alexandria database"}, "ground_state": {"method": "r²SCAN", "program": "dft", "energy_above_hull_meV_per_atom": 33, "magnetic_order": "none"}, "notes_on_the_results": {"notes": ["The mean ε₁ first rises through zero at 1.87 eV, but with an ε₂ of 25 that is too damped to count as a plasmon. The lowest zero that is sharp, or has little loss, is the plasmon at 10.96 eV.", "Up to 8 eV, the mean ε₂ of the transitions between bands has local peaks of 62 at 0.5 eV and 35 at 2.2 eV. It is already over 1 at 0.3 eV, the lowest energy that is looked at, so no onset is given. A clear window, in which it stays under 1 just above the plasmon, is looked for only where the plasmon lies under 5 eV.", "Between 0.5 and 5 eV, a small sphere of it in water absorbs with its most prominent peak at 1.76 eV, where its cross-section for each volume is 8.9 μm² per μm³ and ε is −4.3 + 21i. By 5 eV that cross-section has risen further, to 128. The sphere's plasmon needs ε₁ near −3.5 and a small ε₂.", "The remaining notes are on the crystal's structure and ground state.", "Another structure of this formula, one from OQMD in space group P4/nmm, lies 18 meV per atom below the crystal."]}, "run_times": {"this_property": ["r²SCAN single point with independent-particle optics (3 atoms, 1,024 k-points, 44 bands, k·p interpolation between the k-points): 19 s on 4 vCPUs (AMD EPYC)."]}}